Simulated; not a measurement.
{"formula": "Gd6Mg23C", "space_group": "Fm-3m", "property": "Bader charges", "method": {"name": "r²SCAN, with Bader's analysis of the density", "program": "our DFT code", "known_error": "In our tests on over 100 crystals, our DFT code's and VASP's mean charges of an element differed by 0.01 e in the median, and by about 0.3 e at most, in perchlorates, where our DFT code's match a calculation with all the electrons."}, "notes": ["A Bader charge is not an oxidation state: in a salt it's usually smaller, and in an alloy it also counts how the atoms share the space.", "Our own script averages the atoms' charges, and gives any maximum of the density on a bond between two like atoms of a non-metal or metalloid to those atoms.", "Electrons between the atoms, as in an electride, count as an atom's unless the density has a maximum there.", "The remaining notes are on the crystal's structure and ground state.", "r²SCAN can choose the wrong magnetic order in a metal."], "caution": "Some of these results are doubtful; see the notes after them.", "structure": {"cell": {"a": 14.257}, "sites": [["Gd", "24e", 0.3213, 0, 0], ["Mg", "4a", 0, 0, 0], ["Mg", "24d", 0, 0.25, 0.25], ["Mg", "32f", 0.12, 0.12, 0.12], ["Mg", "32f", 0.329, 0.329, 0.329], ["C", "4b", 0.5, 0.5, 0.5]], "relaxed_in": "r²SCAN", "starting_structure": "a measured one from the Crystallography Open Database"}, "values": {"mean_charges_e": {"Gd": 1.16, "Mg": null, "C": -2.26}, "mean_basin_volumes_Å3": {"Gd": 24.3, "Mg": 22.0, "C": 20.0}, "electrons_outside_the_atoms_per_formula_unit": null}, "ground_state": {"method": "r²SCAN", "program": "our DFT code", "energy_above_hull_meV_per_atom": 0, "magnetic_order": "antiferromagnetic"}, "notes_on_the_results": {"notes": ["The density has maxima away from the nuclei, whose 5.45 electrons per formula unit belong to no atom.", "Some are so faint that a small change of the density could remove them. Mg has +0.03 e with them and about −0.20 without, so its charge is not settled.", "The basins leave out 7% of the cell, where the density is under 0.001 electrons per bohr³ or belongs to no atom.", "The remaining notes are on the crystal's structure and ground state.", "In its magnetic order, a distortion strains the crystal by up to 0.3%, which is averaged out in the structure that is given."]}, "run_times": {"this_property": ["Our DFT code, r²SCAN single point with Bader charges (60 atoms, 64 k-points, spin-polarised): 7.7 min on 16 vCPUs (AMD EPYC)."]}}